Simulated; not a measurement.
{"formula": "YPdGe2", "space_group": "Immm", "property": "Bader charges", "method": {"name": "r²SCAN, with Bader's analysis of the density", "program": "our DFT code", "known_error": "In our tests on over 100 crystals, our DFT code's and VASP's mean charges of an element differed by 0.01 e in the median, and by about 0.3 e at most, in perchlorates, where our DFT code's match a calculation with all the electrons."}, "notes": ["Sites are numbered by element in the order of the structure's list, and are given only where an element's atoms differ by 0.05 e or more.", "A Bader charge is not an oxidation state: in a salt it's usually smaller, and in an alloy it also counts how the atoms share the space.", "Our own script averages the atoms' charges, and gives any maximum of the density on a bond between two like atoms of a non-metal or metalloid to those atoms.", "Electrons between the atoms, as in an electride, count as an atom's unless the density has a maximum there."], "caution": "The crystal's structure or ground state is in some doubt; see the notes after the results.", "values": {"mean_charges_e": {"Y": 1.72, "Pd": -0.94, "Ge": -0.39}, "charges_of_unlike_sites_e": {"Y1": 1.77, "Y2": 1.67, "Ge1": -0.32, "Ge2": -0.86, "Ge3": -0.19}, "mean_basin_volumes_Å3": {"Y": 15.9, "Pd": 20.4, "Ge": 20.4}}, "structure": {"cell": {"a": 4.307, "b": 8.72, "c": 16.439}, "sites": [["Y", "4g", 0, 0.242, 0], ["Y", "4i", 0, 0, 0.2008], ["Pd", "8l", 0, 0.2488, 0.3521], ["Ge", "4i", 0, 0, 0.4264], ["Ge", "4j", 0.5, 0, 0.0737], ["Ge", "8l", 0, 0.35, 0.1988]], "relaxed_in": "r²SCAN", "starting_structure": "a calculated one from the Materials Project"}, "ground_state": {"method": "r²SCAN", "program": "our DFT code", "energy_above_hull_meV_per_atom": 6, "magnetic_order": "none"}, "notes_on_the_results": {"notes": ["The remaining notes are on the crystal's structure and ground state.", "Learned potentials relaxed some other structures of this formula and put them higher, and DFT didn't calculate them, so one may still be lower."]}, "run_times": {"this_property": ["Our DFT code, r²SCAN single point with Bader charges (16 atoms, 288 k-points): 23 s on 16 vCPUs (AMD EPYC)."]}}